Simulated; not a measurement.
{"formula": "Cs5Sr", "space_group": "Cmmm", "property": "relaxed structure and formation energy", "method": {"name": "r²SCAN", "program": "dft", "known_error": "On alloys and other crystals with few anions or none in our tests, it missed measured formation enthalpies by 0.05 eV per atom and volumes by 1.5% on average. Its competing phases and elements may have used any of our builds. Put on one zero, their energies agreed within 0.13 meV per atom in nine of ten, but about one magnetic run in fifty ended in another state."}, "notes": ["DFT took every step of the relaxation. No distortion of lower symmetry was looked for, except any that an order of spins or orbitals brings, so the crystal may be unstable against one.", "The hull is built from a list of measured and predicted phases of these elements, in the same method. Most of those were relaxed by a learned potential and then loosely by DFT, which in a few left the potential's cell as it was.", "The states at the Fermi level are averaged over about 0.1 eV.", "A label such as Cs1 counts that element's sites, in the structure's order.", "The formation energy is relative to bcc Cs and fcc Sr (ferromagnetic in r²SCAN, unlike the real metal; the moments lower that metal by about 8 meV per Sr atom).", "Our list of phases has no other structure of this formula, so none was compared."], "caution": "Some of these results are doubtful; see the notes after them.", "structure": {"cell": {"a": 7.489, "b": 22.998, "c": 7.328}, "sites": [["Cs", "2a", 0, 0, 0], ["Cs", "4i", 0, 0.3424, 0], ["Cs", "4j", 0, 0.155, 0.5], ["Sr", "2c", 0.5, 0, 0.5]], "relaxed_in": "r²SCAN", "before_relaxation": {"source": "a calculated one from the Alexandria database", "space_group": "Cmmm", "cell": {"a": 8.232, "b": 24.819, "c": 5.832}, "sites": [["Cs", "2a", 0, 0, 0], ["Cs", "4i", 0, 0.3433, 0], ["Cs", "4j", 0, 0.1642, 0.5], ["Sr", "2c", 0.5, 0, 0.5]]}}, "values": {"formation_energy_eV_per_atom": 0.075, "energy_above_hull_meV_per_atom": 75, "cohesive_energy_eV_per_atom": 0.79, "band_gap_eV": 0.0, "states_at_fermi_level_per_eV_per_atom": 0.85, "unenhanced_sommerfeld_coefficient_mJ_per_K2_per_mol_of_atoms": 1.99, "density_g_per_cm3": 1.98, "volume_Å3_per_atom": 105.18, "magnetic_order": "ferromagnetic", "kind_of_order_is_decided_in_this_method": false, "net_moment_μB_per_formula_unit": 0.22, "dimensions_of_bonding": 3, "is_polar": false, "nearest_neighbours_Å": {"Cs–Cs": 5.11, "Cs–Sr": 5.15}, "neighbours": {"Cs1": "8 Cs (4 at 5.11 and 4 at 5.21 Å) and 4 Sr at 5.24 Å [cuboctahedron]", "Cs2": "2 Sr at 5.15 Å and 10 Cs (2 at 5.21, 4 at 5.24 and 4 at 5.66 Å) [cuboctahedron]", "Cs3": "10 Cs at 5.11 to 5.75 Å and 2 Sr at 5.17 Å [cuboctahedron]", "Sr": "12 Cs (4 at 5.15, 4 at 5.17 and 4 at 5.24 Å) [cuboctahedron]"}, "lowest_mixture_of_other_formulas": [{"formula": "Cs", "share_of_atoms": 0.833}, {"formula": "Sr", "share_of_atoms": 0.167}], "energy_above_that_mixture_meV_per_atom": 75}, "notes_on_the_results": {"notes": ["A rougher run with slight opposed spins ended close enough in energy to parallel spins that those may not be the lowest, so the kind of order isn't decided.", "The crystal's relaxation moved far from the starting structure.", "Started from a learned potential's guess instead, DFT relaxes the crystal into another form, which isn't clearly lower.", "DFT often gives a metal weak moments that the real one lacks, so this one's may not be real."]}, "run_times": {"relaxation_and_ground_state": ["The learned potential PET-MAD, first guess at the structure, which DFT may not use (6 atoms): 26 s on 4 vCPUs (AMD EPYC).", "r²SCAN single point, 22 runs: from 12 s (6 atoms, 75 k-points, light settings) to 2.2 min (6 atoms, 90 k-points, spin-polarised, light settings) on 4 vCPUs (Intel Xeon), summing to 20 min.", "r²SCAN single point, 12 runs (12 atoms, spin-polarised, light settings): from 15 s (45 k-points) to 43 s (36 k-points) on 16 vCPUs (AMD EPYC), summing to 5.2 min.", "r²SCAN relaxation, 15 runs: from 13 s (6 atoms, 32 k-points, spin-polarised, 2 steps) to 95 s (12 atoms, 32 k-points, spin-polarised, 10 steps) on 16 vCPUs (AMD EPYC), summing to 13 min.", "r²SCAN relaxation (6 atoms, 24 k-points, spin-polarised, 2 steps): 43 s on 4 vCPUs (Intel Xeon).", "r²SCAN single point with band energies (6 atoms, 189 k-points, bands at 83 k-points, spin-polarised): 44 s on 16 vCPUs (AMD EPYC).", "Together these used 6.5 vCPU-hours."]}}